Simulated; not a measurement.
{"material": "amorphous Mo₄₂Cu₂₄Ta₂₁Al₁₃", "family": "amorphous metals", "design": {"base": "Mo", "second": "Al", "second_percent": 13, "third": "Ta", "third_percent": 21, "fourth": "Cu", "fourth_percent": 24}, "nominal_atomic_percent": {"Al": 13.0, "Cu": 24.0, "Mo": 42.0, "Ta": 21.0}, "method": "One cell of this glass, which learned potentials quenched from the melt and DFT then relaxed. One cell's values scatter about the glass's. So fast a quench leaves more disorder than a real glass has, and the composition may really crystallise or unmix. VASP then calculated the cells in r²SCAN at one k-point, without spin. A cell counts as relaxed if no force is over 0.15 eV/Å. For the moduli, our DFT code relaxed the atoms of this cell further, to a tolerance of 0.01 eV/Å, in r²SCAN at one k-point, at VASP's volume and with spin treated as in VASP. No atom moved by more than 0.02 Å. Our DFT code then relaxed the atoms again under each of six strains, at ±1%. A cell gives no moduli if an atom then moves by over 0.15 Å. One k-point is coarse for a metal, so a finer mesh could move the moduli either way. The moduli are Voigt's averages, an upper bound. Neighbours are counted within the mean of their solid-angle shells, and their means are over the atoms. The mean bond length averages each kind of bond's median. The formation energy is from the elements' crystals and molecules, whose runs had their own cutoff and k-meshes, with no correction.", "check_against_measurements": {"summary": "Against measurements on amorphous metals, this method's mean error, and its root-mean-square error in a change, were: density 3% high and 9% (31 cases); Young's modulus 9% low and 17% (58 cases, and 2 with no value). Over amorphous materials of all sorts, they were 1% high and 2% for 50 bond lengths, and 1% high and 13% for 53 coordination numbers. No formation energy or thermal conductivity was compared. Magnetisations were compared almost only for alloys rich in Fe, Co and Ni. The spins start parallel, so a dilute alloy can keep a moment here and really be no ferromagnet, as Co₄₅Y₅₅ did, with 0.12 T. Moduli for which DFT relaxed the atoms under strain, as here, weren't compared with measurements. In those that were, a learned potential proposed how the atoms shift, which relaxes them less fully, and so gives stiffer values. So this record's method is probably further below measured moduli, on average, than that comparison shows.", "properties": {"density": {"bar": "missed, with an error in a change of 9%, against a bar of 5.5% and 80% for predicting no change", "least_change_taken_as_resolved": "10%"}, "Young's modulus": {"bar": "unchecked", "least_change_taken_as_resolved": "22%"}}}, "atoms_in_the_cell": {"Al": 13, "Cu": 24, "Mo": 42, "Ta": 21}, "density_g_per_cm3": 10.461, "youngs_modulus_gpa": 133.571, "mean_coordination": 12.64, "mean_bond_length_angstrom": 2.824, "formation_energy_ev_per_atom": 0.138, "bulk_modulus_gpa": 187.845, "shear_modulus_gpa": 48.343, "failures": [], "structure_from_the_learned_potential": {"cubic_cell_side_angstrom": 11.547, "positions_angstrom": {"Al": [[3.946, 4.498, 1.658], [10.603, 7.798, 10.024], [5.788, 2.038, 2.749], [8.711, 8.148, 7.625], [10.294, 9.778, 5.864], [1.642, 2.719, 8.609], [0.414, 8.945, 2.542], [1.606, 9.526, 6.69], [2.165, 0.829, 4.457], [9.657, 2.438, 10.233], [8.719, 2.601, 3.069], [5.55, 2.274, 7.146], [7.731, 1.503, 0.604]], "Cu": [[3.087, 1.655, 6.796], [0.41, 3.489, 10.647], [4.523, 2.023, 4.839], [9.827, 5.755, 7.872], [10.084, 6.19, 5.534], [1.315, 8.639, 0.439], [5.84, 11.539, 5.442], [5.282, 4.372, 6.076], [3.796, 9.136, 7.845], [11.536, 11.102, 3.692], [7.378, 0.277, 3.376], [11.06, 10.745, 1.248], [5.075, 4.243, 3.73], [8.334, 8.904, 10.318], [3.556, 10.871, 6.042], [9.517, 0.681, 2.035], [9.988, 8.704, 0.69], [0.455, 11.537, 6.216], [11.425, 1.546, 0.59], [10.884, 3.567, 8.316], [1.992, 9.933, 4.199], [0.08, 1.204, 9.641], [8.009, 10.349, 5.302], [8.47, 7.907, 4.863]], "Mo": [[3.12, 1.985, 2.093], [9.882, 5.088, 10.225], [4.126, 6.819, 9.472], [2.438, 7.072, 7.203], [8.044, 10.665, 8.14], [9.694, 0.932, 4.847], [11.429, 7.642, 7.433], [5.31, 11.236, 8.075], [5.008, 6.655, 7.151], [6.474, 11.083, 10.536], [6.202, 9.383, 3.22], [4.329, 11.113, 3.483], [7.795, 10.255, 1.11], [5.619, 5.733, 11.473], [3.466, 9.096, 1.992], [4.217, 1.709, 9.302], [0.771, 10.559, 10.564], [7.472, 7.45, 2.346], [6.183, 6.474, 4.64], [5.728, 8.475, 0.216], [5.619, 4.284, 8.995], [7.243, 3.169, 5.022], [10.738, 10.11, 8.512], [0.058, 6.227, 0.567], [7.635, 3.938, 10.826], [7.307, 6.329, 9.207], [2.135, 11.365, 8.643], [0.672, 2.498, 6.048], [7.543, 5.868, 6.565], [10.266, 6.943, 2.711], [7.777, 1.096, 6.486], [3.218, 5.949, 4.971], [3.779, 8.306, 4.881], [5.094, 11.379, 1.162], [1.68, 8.418, 9.309], [3.309, 4.446, 7.634], [7.25, 1.6, 9.331], [0.147, 4.858, 3.799], [2.024, 11.234, 1.744], [6.912, 4.316, 1.793], [9.787, 3.376, 5.634], [1.158, 5.724, 9.418]], "Ta": [[3.033, 6.812, 0.183], [1.338, 3.933, 1.402], [0.659, 7.594, 4.906], [0.699, 5.03, 6.613], [5.321, 2.625, 0.018], [4.843, 6.876, 2.514], [0.004, 2.171, 3.246], [6.104, 8.955, 6.142], [3.679, 9.939, 10.607], [2.443, 3.588, 4.324], [9.458, 11.288, 10.634], [10.022, 1.165, 7.679], [3.164, 4.191, 10.507], [9.318, 9.738, 3.186], [8.124, 3.602, 7.965], [1.944, 6.619, 2.679], [6.132, 8.748, 8.976], [2.426, 1.327, 11.142], [8.587, 5.249, 3.697], [8.546, 6.553, 0.268], [9.963, 3.954, 1.143]]}}, "structure_relaxed_by_dft": {"cubic_cell_side_angstrom": 11.55, "positions_angstrom": {"Al": [[3.941, 4.515, 1.665], [10.56, 7.799, 10.033], [5.764, 2.054, 2.682], [8.662, 8.086, 7.574], [10.303, 9.666, 5.755], [1.747, 2.573, 8.612], [0.443, 8.971, 2.544], [1.598, 9.497, 6.676], [2.081, 0.809, 4.462], [9.695, 2.419, 10.253], [8.614, 2.58, 3.085], [5.541, 2.315, 7.166], [7.718, 1.533, 0.567]], "Cu": [[3.102, 1.628, 6.752], [0.485, 3.392, 10.609], [4.586, 2.048, 4.822], [9.748, 5.771, 7.967], [10.044, 6.259, 5.603], [1.387, 8.666, 0.432], [5.812, 11.536, 5.368], [5.1, 4.348, 6.03], [3.771, 9.125, 7.855], [11.515, 11.093, 3.721], [7.365, 0.29, 3.36], [11.077, 10.799, 1.3], [5.067, 4.247, 3.692], [8.333, 8.855, 10.338], [3.543, 10.833, 5.979], [9.481, 0.71, 2.013], [10.068, 8.775, 0.658], [0.395, 11.499, 6.263], [11.4, 1.538, 0.571], [10.929, 3.51, 8.329], [2.025, 9.907, 4.16], [0.08, 1.167, 9.571], [8.016, 10.371, 5.271], [8.369, 7.921, 4.944]], "Mo": [[3.06, 2.049, 2.101], [10.057, 5.092, 10.314], [4.089, 6.792, 9.423], [2.455, 7.047, 7.181], [8.09, 10.644, 8.136], [9.704, 0.957, 4.857], [11.411, 7.62, 7.486], [5.239, 11.241, 7.963], [5.078, 6.675, 7.144], [6.52, 11.016, 10.462], [6.132, 9.435, 3.214], [4.284, 11.226, 3.412], [7.762, 10.284, 1.07], [5.637, 5.776, 11.532], [3.507, 9.116, 1.953], [4.344, 1.531, 9.375], [0.754, 10.573, 10.59], [7.44, 7.516, 2.418], [6.178, 6.413, 4.647], [5.829, 8.495, 0.184], [5.58, 4.336, 8.945], [7.288, 3.415, 5.097], [10.735, 10.059, 8.39], [0.07, 6.35, 0.647], [7.698, 4.007, 10.77], [7.269, 6.288, 9.461], [2.135, 11.3, 8.64], [0.626, 2.479, 6.08], [7.538, 5.741, 6.518], [10.316, 7.046, 2.804], [7.726, 1.139, 6.394], [3.212, 5.935, 4.938], [3.801, 8.276, 4.895], [5.083, 11.49, 1.029], [1.643, 8.323, 9.303], [3.257, 4.428, 7.699], [7.266, 1.603, 9.301], [0.126, 4.876, 3.92], [2.048, 11.207, 1.716], [6.933, 4.292, 1.755], [9.814, 3.395, 5.609], [1.199, 5.715, 9.494]], "Ta": [[3.07, 6.753, 0.197], [1.307, 3.988, 1.363], [0.696, 7.525, 4.914], [0.696, 5.029, 6.679], [5.343, 2.726, 11.531], [4.811, 6.944, 2.532], [11.499, 2.249, 3.228], [6.056, 9.065, 6.173], [3.682, 9.967, 10.571], [2.419, 3.539, 4.36], [9.479, 11.267, 10.639], [9.944, 1.088, 7.714], [3.175, 4.157, 10.525], [9.271, 9.669, 3.115], [8.197, 3.545, 7.984], [1.943, 6.633, 2.667], [6.132, 8.702, 8.942], [2.425, 1.277, 11.146], [8.62, 5.287, 3.652], [8.629, 6.571, 0.394], [9.969, 3.916, 1.157]]}}, "run_times": ["tight r²SCAN relaxation in our DFT code, 6 runs (100 atoms): 47 to 117 s each on 16 vCPUs (AMD EPYC, Intel Xeon).", "r²SCAN relaxations in our DFT code at a strain of each sign, 35 runs (100 atoms): 73 to 301 s each on 16 vCPUs (AMD EPYC, Intel Xeon)."]}